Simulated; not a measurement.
{"formula": "Cs2CdGe3S8", "space_group": "P2_12_12_1", "property": "relaxed structure and ground state", "method": {"name": "LDA", "program": "dft", "in_general": "The crystal is relaxed with density functional theory in a plane-wave PAW code, using LDA, the local density approximation, with spin. DFT starts from a learned potential's guess (PET-MAD or PET-OMat) where that lies near the starting structure, and from the starting structure too where the guess goes far. A few collinear magnetic orders are tried wherever a moment survives, and the relaxation keeps the starting symmetry unless such an order lowers it. All this is at 0 K, for perfectly ordered crystals, without zero-point energy, spin–orbit coupling, a Hubbard U or long-range dispersion forces.", "caveats": ["Its PAW files were made for PBE, and in tests two programs' LDA formation energies typically differed by 0.01 eV per atom, and by 0.02 in oxides."]}, "values": {"volume_Å3_per_atom": 25.87, "density_g_per_cm3": 3.91, "formation_energy_eV_per_atom": -0.723, "band_gap_eV": 2.08, "least_direct_gap_eV": 2.1, "magnetic_order": "none"}, "structure": {"cell": {"a": 7.284, "b": 11.825, "c": 16.821}, "sites": [["Cs", "4a", 0.2344, 0.1874, 0.3476], ["Cs", "4a", 0.2467, 0.1237, 0.9479], ["Cd", "4a", 0.024, 1.0018, 0.6533], ["Ge", "4a", 0.0213, 0.5272, 0.3454], ["Ge", "4a", 0.2356, 0.5543, 0.6761], ["Ge", "4a", 0.2394, 0.5627, 0.0169], ["S", "4a", 0.0068, 0.1281, 0.7716], ["S", "4a", -0.0012, 0.4113, 0.2378], ["S", "4a", 0.014, 0.1263, 0.5332], ["S", "4a", 0.0042, 0.4023, 0.4481], ["S", "4a", 0.2193, 0.1356, 0.1503], ["S", "4a", 0.2187, 0.3704, 0.6405], ["S", "4a", 0.2312, 0.3785, 0.0512], ["S", "4a", 0.2374, 0.3673, 0.8407]], "relaxed_in": "LDA", "starting_structure": "a measured one from the Crystallography Open Database", "before_relaxation": {"space_group": "P2_12_12_1", "cell": {"a": 7.419, "b": 12.51, "c": 17.084}, "sites": [["Cs", "4a", 0.231, 0.1928, 0.3487], ["Cs", "4a", 0.2479, 0.1322, 0.9452], ["Cd", "4a", 0.0298, 0.9992, 0.6518], ["Ge", "4a", 0.029, 0.5297, 0.3461], ["Ge", "4a", 0.2315, 0.5481, 0.6774], ["Ge", "4a", 0.239, 0.5552, 0.0172], ["S", "4a", 0.0041, 0.1182, 0.7701], ["S", "4a", 0.009, 0.4218, 0.2393], ["S", "4a", 0.0097, 0.1158, 0.5307], ["S", "4a", 0.0124, 0.4124, 0.448], ["S", "4a", 0.2104, 0.1294, 0.15], ["S", "4a", 0.2138, 0.3768, 0.6371], ["S", "4a", 0.2323, 0.3833, 0.056], ["S", "4a", 0.2336, 0.3716, 0.8437]]}}, "measured": ["Measured at an unlisted temperature: a = 7.419 Å, b = 12.510 Å and c = 17.084 Å (Morris et al., Chemistry of Materials, 2013; COD 4001809). The relaxed volume is 8.6% smaller. In the measured cell, the relaxed fractional coordinates put every atom within 0.16 Å of its measured place."], "notes_on_the_results": {"notes": ["Relaxed Cs₂CdGe₃S₈: space group P2_12_12_1, 56 atoms in the primitive cell, 25.87 Å³ per atom, 3.91 g/cm³", "Neighbours: Cs1 has 10 S at 3.38 to 4.10 Å, 1 Cs at 4.05 Å and 4 Ge at 4.11 to 4.31 Å [1 more S at 4.37 Å]. Cs2 has 9 S at 3.40 to 3.76 Å. Cd has 4 S (2 at 2.48, 1 at 2.49 and 1 at 2.50 Å) [CdS₄ tetrahedron, angles 99 to 117°]. Ge1, Ge2 and Ge3 have 4 S at 2.16 to 2.28 Å [GeS₄ tetrahedron, angles 96 to 117°]. S1 and S5 have 1 Ge at 2.16 to 2.17 Å, 1 Cd at 2.48 to 2.49 Å (Ge–S–Cd 97 to 103°) and 2 Cs at 3.38 to 3.57 Å. S2 and S7 have 2 Ge at 2.23 to 2.28 Å (84 to 101° apart) and 3 Cs at 3.48 to 3.95 Å. S3 has 1 Ge at 2.16 Å, 1 Cd at 2.50 Å (Ge–S–Cd 98°) and 3 Cs (1 at 3.58, 1 at 3.61 and 1 at 3.72 Å). S4 has 2 Ge at 2.24 and 2.28 Å (103° apart) and 3 Cs (1 at 3.48, 1 at 3.64 and 1 at 4.10 Å). S6 has 2 Ge at 2.24 and 2.26 Å (84° apart) and 2 Cs at 3.60 and 3.82 Å. S8 has 1 Ge at 2.16 Å, 1 Cd at 2.48 Å (Ge–S–Cd 105°) and 1 Cs at 3.40 Å. The shortest Ge–Ge distance is 3.02 Å and Cd–Ge 3.49 Å.", "Formation energy: −0.723 eV per atom, from bcc Cs (space group Im-3m), hcp Cd (space group P6_3/mmc), Ge (space group Fd-3m) and orthorhombic S₈ (space group Fddd).", "Magnetism: no moments survive from a start with parallel spins.", "Band gap (LDA): 2.08 eV, indirect, from a point near k = (0, 0.27, 0) to Γ. At their nearest, the two edges' k-points lie 0.14 Å⁻¹ apart. The least direct gap is 2.10 eV, at a point near k = (0, 0.17, 0). Here k is in the reciprocal axes of the conventional cell."]}, "run_times": {"this_calculation": ["The learned potential PET-MAD, first guess at the structure, which DFT may not use (56 atoms): 31 s on 4 vCPUs (Intel Xeon).", "LDA single point, 2 runs (56 atoms): 27 s (8 k-points, spin-polarised) and 2.3 min (36 k-points) on 16 vCPUs (AMD EPYC).", "LDA relaxation, 2 runs (56 atoms, 8 k-points): 13 s (2 steps) and 31 s (8 steps) on 16 vCPUs (AMD EPYC).", "LDA single point with band energies, 3 runs (56 atoms, 8 k-points): from 23 s (bands at 8 k-points) to 45 s (bands at 28 k-points) on 16 vCPUs (AMD EPYC), summing to 98 s.", "Together these used 84 vCPU-minutes."]}}